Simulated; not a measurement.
{"formula": "PbGd2Si2S8", "space_group": "Cc", "property": "relaxed structure and formation energy", "method": {"name": "r²SCAN", "program": "dft", "known_error": "On compounds other than oxides and halides in our tests, it missed measured formation enthalpies by 0.06 eV per atom and volumes by 1.6% on average. Its competing phases and elements may have used any of our builds. Put on one zero, their energies agreed within 0.13 meV per atom in nine of ten, but about one magnetic run in fifty ended in another state."}, "notes": ["A learned potential took the relaxation's first steps, and DFT finished it. No distortion of lower symmetry was looked for, except any that an order of spins or orbitals brings, so the crystal may be unstable against one.", "The values with spin–orbit coupling rest on a further run, with no atom moved and the spins started along c. All the others leave it out. In our tests on four compounds of Pb, formation energies lay 0.12 eV per atom below measured enthalpies on average without the coupling, and 0.03 below with it.", "The hull is built from a list of measured and predicted phases of these elements, in the same method. Most of those were relaxed by a learned potential and then loosely by DFT, which in a few left the potential's cell as it was.", "Without spin–orbit coupling, which lowers free atoms of Tl, Pb, Bi and Po, the cohesive energy is too high.", "A label such as Gd1 counts that element's sites, in the structure's order.", "Our list of phases has no other structure of this formula, so none was compared.", "The gap in r²SCAN is typically 20 to 30% too narrow, by our tests.", "With spin–orbit coupling a gap in r²SCAN is usually too narrow, so it needn't be nearer the real one than the gap without.", "r²SCAN can choose the wrong magnetic order, or give one to a crystal that really has none."], "caution": "Some of these results are doubtful; see the notes after them.", "structure": {"cell": {"a": 15.252, "b": 9.06, "c": 10.039, "beta": 119.29}, "sites": [["Pb", "4a", 0, 0.0779, 0], ["Gd", "4a", 0.1671, 0.4393, 0.4828], ["Gd", "4a", 0.3221, 0.0988, 0.9913], ["Si", "4a", 0.0793, 0.2694, 0.7178], ["Si", "4a", 0.2546, 0.2355, 0.2619], ["S", "4a", 0.0993, 0.0597, 0.8224], ["S", "4a", 0.1091, 0.3249, 0.1767], ["S", "4a", 0.2275, 0.3508, 0.7926], ["S", "4a", 0.2583, 0.0147, 0.1969], ["S", "4a", 0.3242, 0.2402, 0.5039], ["S", "4a", 0.3264, 0.3646, 0.165], ["S", "4a", 0.498, 0.0907, 0.2854], ["S", "4a", 0.4998, 0.231, 0.9754]], "relaxed_in": "r²SCAN", "before_relaxation": {"source": "a guess, made by putting other elements into another crystal's structure, and relaxing or resizing it with learned potentials", "space_group": "Cc", "cell": {"a": 15.363, "b": 8.985, "c": 10.03, "beta": 119.09}, "sites": [["Pb", "4a", 0, 0.0822, 0], ["Gd", "4a", 0.1657, 0.4421, 0.4876], ["Gd", "4a", 0.322, 0.0985, 0.9956], ["Si", "4a", 0.0786, 0.2671, 0.7212], ["Si", "4a", 0.2545, 0.2374, 0.2659], ["S", "4a", 0.1, 0.0556, 0.8252], ["S", "4a", 0.1106, 0.3301, 0.1791], ["S", "4a", 0.2255, 0.3503, 0.7976], ["S", "4a", 0.2576, 0.015, 0.2004], ["S", "4a", 0.3227, 0.2422, 0.5072], ["S", "4a", 0.3261, 0.3661, 0.1687], ["S", "4a", 0.4971, 0.095, 0.2907], ["S", "4a", 0.4991, 0.2304, 0.9794]]}}, "values": {"formation_energy_eV_per_atom": -1.399, "energy_above_hull_meV_per_atom": 0, "cohesive_energy_eV_per_atom": 4.77, "band_gap_eV": 2.4, "gap_is_direct": false, "least_direct_gap_eV": 2.42, "density_g_per_cm3": 4.58, "volume_Å3_per_atom": 23.27, "magnetic_order": "antiferromagnetic", "kind_of_order_is_decided_in_this_method": false, "net_moment_μB_per_formula_unit": 0.0, "formation_energy_with_spin_orbit_eV_per_atom": -1.378, "band_gap_with_spin_orbit_eV": 2.21, "dimensions_of_bonding": 3, "is_polar": true, "nearest_neighbours_Å": {"Si–S": 2.11, "Gd–S": 2.73, "Pb–S": 2.83}, "neighbours": {"Pb": "6 S at 2.83 to 3.16 Å [1 more S at 3.48 Å]", "Gd1": "8 S at 2.73 to 3.29 Å", "Gd2": "8 S at 2.79 to 3.07 Å", "Si1 and Si2": "4 S at 2.11 to 2.13 Å [SiS₄ tetrahedron, angles 105 to 115°]", "S1": "1 Si at 2.12 Å, 2 Pb at 2.85 and 3.09 Å and 1 Gd at 2.99 Å", "S2, S5, S6 and S8": "1 Si at 2.11 to 2.13 Å, 1 Pb at 2.83 to 3.16 Å and 2 Gd at 2.84 to 3.29 Å", "S3": "1 Si at 2.13 Å and 3 Gd (1 at 2.89, 1 at 2.91 and 1 at 3.14 Å)", "S4 and S7": "1 Si at 2.11 Å and 2 Gd at 2.73 to 2.86 Å"}, "shortest_distances_of_other_pairs_Å": {"Gd–Si": 3.51, "Pb–Si": 3.68}, "lowest_mixture_of_other_formulas": [{"formula": "Gd4Si3S12", "space_group": "P2_1/c", "share_of_atoms": 0.731, "formation_energy_eV_per_atom": -1.624, "structure_is_from": "the Materials Project"}, {"formula": "Pb2SiS4", "space_group": "P2_1/c", "share_of_atoms": 0.269, "formation_energy_eV_per_atom": -0.755, "structure_is_by_analogy": true}], "energy_above_that_mixture_meV_per_atom": -9}, "measured": ["Measured on Gd2Pb(SiS4)2 (R-3c): density 4.663 g/cm³ (powder, calculated from lattice parameters)."], "notes_on_the_results": {"notes": ["The lowest orders that were compared lie within 1 meV per magnetic atom of each other, so in this method the crystal would order only below about 10 K, if at all, unless other pairs of spins couple more strongly.", "Through its 6 S, Pb shares edges with 2 Si, and corners with 2 Pb (Pb–S–Pb 123°), 10 Gd and 2 Si. Through its 8 S, Gd1 shares edges with 3 Gd and 4 Si, and corners with 5 Pb and 4 Gd. Through its 8 S, Gd2 shares edges with 1 Gd and 4 Si, and corners with 5 Pb and 6 Gd. Through its 4 S, each Si shares edges with 1 Pb and 4 Gd, and a corner with 1 Pb.", "The formation energy is relative to fcc Pb, ferromagnetic hcp Gd, diamond Si and orthorhombic S₈.", "The relaxed crystal is itself among the listed phases, one built by analogy with a form of PbNd₂Si₂S₈.", "The magnetic order is undecided, since the lowest states are too close to rank with confidence.", "The band gap is indirect, from the zone-boundary point k = (0.5, 0.5, 0) to the zone-boundary point k = (1, 0, 0). The least direct gap lies at the zone-boundary point k = (0.5, 0.5, 0). Here k is in the reciprocal axes of the conventional cell."]}, "run_times": {"relaxation_and_ground_state": ["The learned potential PET-OMat, first guess at the structure, which DFT may not use (26 atoms): 7 s on 4 vCPUs (Intel Xeon).", "r²SCAN single point, 18 runs (spin-polarised): from 18 s (52 atoms, 8 k-points, light settings) to 98 s (26 atoms, 72 k-points) on 16 vCPUs, summing to 11 min.", "r²SCAN relaxation (26 atoms, 18 k-points, spin-polarised, 6 steps): 50 s on 16 vCPUs (Intel Xeon).", "r²SCAN single point with band energies, 3 runs (26 atoms, spin-polarised): from 28 s (16 k-points, bands at 14 k-points) to 3.7 min (72 k-points, bands at 69 k-points) on 16 vCPUs (Intel Xeon), summing to 7.0 min.", "r²SCAN+SOC single point with band energies, 2 runs (26 atoms, 16 k-points): 62 s (bands at 14 k-points) and 65 s (with a search for the band edges over many further k-points) on 16 vCPUs (Intel Xeon).", "Together these used 5.6 vCPU-hours."]}}